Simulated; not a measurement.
{"property": "capture of carriers at a defect's level", "host": "α-quartz SiO₂", "formula": "SiO2", "space_group": "P3_221", "defect": "an interstitial Cu", "symbol": "Cu_i", "level": "(0/-1)", "method": "Every value is calculated by DFT, and not measured, in our plane-wave PAW DFT code. Each is under its method's name: the screened hybrid HSE06; DD-r²SCAN, which is r²SCAN with a share of 1/ε∞ = 0.417 of unscreened exact exchange; the middle-range hybrid HISS; or plain r²SCAN, whose gap is too narrow. The cell has 144 sites, on r²SCAN's lattice, with one mean-value k-point and smooth cutoffs centred on 510 eV (HSE06 and HISS) and 540 eV (DD-r²SCAN and r²SCAN). Each charge's start came from a search of many sites, shapes and spins in r²SCAN and HSE06, on an earlier build. HSE06 relaxed those starts. To find two states that a downhill path joins, one charge's structure is then given the other charge and relaxed. Each method relaxed both states at those spins, and followed each along the line through the minima, with closed shells kept unpolarised. Lower electronic states were searched for at both minima's structures, and not at the other points. The points take a looser SCF tolerance than the default, which moved a test's energy by under 0.2 meV. Where the carrier leaves its orbital on the defect, the difference of the two curves is extended as a straight line. Levels have Kumagai and Oba's correction (Phys. Rev. B 89, 195205), and count from that method's own band edges. The ions beyond the cell are added, as a second vibration that a point charge displaces, to the relaxation energies, Huang–Rhys factors, light, barriers and cross-sections. Cross-sections follow Alkauskas, Yan and Van de Walle (Phys. Rev. B 90, 075202), on each method's anharmonic curves. All take HSE06's electron–phonon coupling with the bands within 26 meV of the edge, uncorrected for the cell's charge, and a point charge's Sommerfeld factor at HSE06's harmonic mean mass. That analysis is by our own code. There is no spin–orbit coupling, dispersion term, vibrational entropy or narrowing of the gap by vibrations.", "lab_check": {"result": "This kind missed most of the marks that were set before it was compared with measurements. Only its levels passed. The figures are HSE06's, mostly for Si, Ge and GaN, and no gate oxide or silicon nitride was checked.", "levels": "Passed in HSE06 and DD-r²SCAN, and missed in the other two. 55 of 57 were found, and missed by 0.13 eV on average (10% of the gap), and by up to 0.67. DD-r²SCAN's missed by 0.13, HISS's by 0.18 and r²SCAN's by 0.28. Differences within a host missed by 0.14 eV, which is 90% of their mean size, though those over 0.2 eV had the right sign in 93% of pairs. The only three in oxides (Ga₂O₃ and ZnO) were all about 0.4 eV too shallow (34 to 71% of their depth). HSE06's gaps of GaN and AlN are 8% too narrow, and the other hybrids' 5 to 16% too wide. Oxides' gaps may be further off.", "relaxation_energies": "Missed. 20 were too large by 0.17 eV on average (53% of the measured mean), as an offset and not a factor, and the other hybrids' were larger still. In GaN about 0.07 eV of that comes from how the measured ones are defined. Changes within a host were good to 28%, and those over 0.1 eV had the right sign in 96% of pairs. Ten phonon energies were 37% too low, largely as they leave out the ions beyond the cell.", "light": "Missed. All 16 energies were too low, by 0.45 eV on average (17%; DD-r²SCAN's missed by 12% and HISS's by 11%) and by up to 1.3 in ZnO, though changes over 0.2 eV within a host all had the right sign. Ten widths in GaN were within 11% on average, but their order was unreliable.", "cross_sections": "Missed badly. 30 of 44 got a value. The 16 that release under three times their relaxation energy were off by a median factor of 10, and by up to 10⁵. The other 14 were off by a median factor of about 6,000, and by up to 10¹⁰ or more, nearly all too low, as were all 7 at attractive centres.", "barriers": "Missed. The cross-sections' own had a value for only 11, which missed by 0.02 eV on average, or as much as their size. Of the 16 classical barriers on the curves, 8 were under 0.1 eV, and the rest were 0.12 to 2.3 eV. So a high barrier or a small cross-section here doesn't show that the real capture is slow."}, "known_error": "A random sample, of 69 levels of 25 defects, was repeated in HSE06 in a cell about twice as large, at one k-point. In gaps over 2 eV the levels moved by 0.3% of the gap on average, the relaxation energies by 1.5% of their mean and the barriers by 5% of theirs. In narrower gaps those were 1.3%, 7% and 27%, the last mostly in a few cases. Cross-sections typically moved under twofold, but at worst by over 10⁵ (in Ge). By the later, fuller set of those repeats, about one in nine distances between the minima, and one in seven Huang–Rhys factors, moved by 10% or more. Searching 26 crossings in all coordinates changed their barriers by about 20% of their mean, and lowered 5 by over 0.1 eV. In a small cell, VASP's HSE06 repeated 172 sums of the two relaxation energies to 0.3% of their mean in the wider gaps, and to 0.5% in the narrower. In one more it ended in another electronic state, and was 55% higher. A barrier that rests on an extended curve is rough. Searching 61 defects again, with three times the random moves, found a lower state at 7 of their 183 stable charges (4%).", "definitions": "Q is the mass-weighted distance along the straight line from the higher charge's minimum (x = 0) to the lower's (x = 1). A charge's relaxation energy is its energy at the other's structure above its own minimum. Its phonon energy is from the cell's curvature along Q about that minimum, and its Huang–Rhys factor counts the phonons in its relaxation. A barrier on the curves is the least classical energy at which the two states meet, with the carrier at its band's edge. Tunnelling or a crossing off the line can make a real activation energy far lower, and a repulsive centre's field adds to it. Marcus's is (released − λ)²/4λ, for the mean relaxation energy λ, where the two are within twofold. A capture is inverted if it releases more than the final charge's relaxation energy. Light's energies are vertical ones, between the level and that band's edge. They're given where they lie in the gap and both charges keep the carrier on the defect, and don't show that it glows. A width is at half height, for a Gaussian. It takes one vibration along the line for all those in the cell, and so is narrower than they would give wherever soft and stiff ones both take part. A cross-section is for direct capture by many phonons alone, into one final structure, and is the coefficient over √(3kT/m), with the density-of-states mass. It leaves out capture through excited or hydrogen-like states, other vibrations, Auger capture and light, so a real one can be far larger. The carrier is taken to be in its band, though many oxides trap holes by themselves. A host's atom between the sites, with an empty site beside it, has sometimes just swung aside by about 1 Å, with its bonds whole. A small v is a vacancy.", "notes_with_values_in_HSE06_unless_they_name_another_method": ["Some of these results are doubtful; see the notes after them."], "band_gap_eV": {"HSE06": 7.82, "DD-r²SCAN": 10.58, "HISS": 8.97, "r²SCAN": 6.61}, "level_above_valence_band_eV": {"HSE06": 5.8, "DD-r²SCAN": 7.77, "HISS": 6.64, "r²SCAN": 4.87}, "distance_between_the_minima_u½Å": {"HSE06": 3.48, "DD-r²SCAN": 3.02, "HISS": 3.32, "r²SCAN": 3.36}, "longest_move_of_an_atom_Å": {"HSE06": 0.28, "DD-r²SCAN": 0.28, "HISS": 0.28, "r²SCAN": 0.27}, "part_of_each_relaxation_energy_from_ions_beyond_the_cell_eV": 0.33, "states": [{"charge": 0, "net_spin_μB": 1, "structure_in_HSE06": "One Cu lies between the sites, with 4 O at 2.16 to 2.50 Å and 2 Si at 2.33 to 2.75 Å.", "relaxation_energy_eV": {"HSE06": 1.48, "DD-r²SCAN": 1.61, "HISS": 1.59, "r²SCAN": 1.39}, "phonon_energy_meV": {"HSE06": 27, "DD-r²SCAN": 33, "HISS": 30, "r²SCAN": 27}, "Huang_Rhys_factor": {"HSE06": 45.0, "DD-r²SCAN": 41.0, "HISS": 45.0, "r²SCAN": 41.0}}, {"charge": -1, "net_spin_μB": 0, "structure_in_HSE06": "One Cu lies between the sites, with 2 O at 2.08 to 2.39 Å and 1 Si at 2.20 Å.", "relaxation_energy_eV": {"HSE06": 1.55, "DD-r²SCAN": 1.71, "HISS": 1.7, "r²SCAN": 1.44}, "phonon_energy_meV": {"HSE06": 31, "DD-r²SCAN": 37, "HISS": 34, "r²SCAN": 31}, "Huang_Rhys_factor": {"HSE06": 42.0, "DD-r²SCAN": 40.0, "HISS": 43.0, "r²SCAN": 39.0}}], "electron_capture": {"reaction": "Cu_i(0) + e⁻ → Cu_i(-1)", "centre": "neutral", "energy_released_eV": {"HSE06": 2.02, "DD-r²SCAN": 2.81, "HISS": 2.34, "r²SCAN": 1.74}, "barrier_rests_on_an_extended_curve_in": "DD-r²SCAN", "barrier_on_the_curves_eV": {"HSE06": 0.04, "HISS": 0.07, "r²SCAN": 0.02}, "Marcus's_barrier_eV": {"HSE06": 0.04, "DD-r²SCAN": 0.2, "HISS": 0.07, "r²SCAN": 0.02}, "emitted_light_eV": {"HSE06": 0.47, "DD-r²SCAN": 1.1, "HISS": 0.64, "r²SCAN": 0.3}, "its_width_at_0_K_eV": {"DD-r²SCAN": 0.68}, "absorbed_light_that_frees_the_carrier_eV": {"HSE06": 3.5, "DD-r²SCAN": 4.41, "HISS": 3.93, "r²SCAN": 3.13}, "direct_multiphonon_cross_section_at_300_K_cm²": {"HSE06": 5.2e-14, "DD-r²SCAN": 1.1e-15, "HISS": 2.4e-14, "r²SCAN": 8.4e-14}, "its_range_among_the_hybrids_in_decades": 1.7, "in_HSE06": {"coupling_eV_per_u½Å": 0.09, "coupling_taken_at": "Cu_i(-1)", "Sommerfeld_factor_at_300_K": 1.0, "coefficient_at_300_K_cm³_per_s": 8.7e-07, "cross_section_cm²": {"150 K": 5.8e-14, "450 K": 5e-14}, "its_activation_energy_near_300_K_eV": 0.0}}, "hole_capture": {"reaction": "Cu_i(-1) + h⁺ → Cu_i(0)", "centre": "attractive", "energy_released_eV": {"HSE06": 5.8, "DD-r²SCAN": 7.77, "HISS": 6.64, "r²SCAN": 4.87}, "barrier_on_the_curves_eV": {"HSE06": "over 2.5", "DD-r²SCAN": "over 2.5", "HISS": "over 2.5", "r²SCAN": "over 2.5"}, "Marcus's_barrier_eV": {"HSE06": "over 2.5", "DD-r²SCAN": "over 2.5", "HISS": "over 2.5", "r²SCAN": 2.11}, "emitted_light_eV": {"HSE06": 4.32, "DD-r²SCAN": 6.17, "HISS": 5.05, "r²SCAN": 3.48}, "its_width_at_0_K_eV": {"HSE06": 0.63, "DD-r²SCAN": 0.67, "HISS": 0.65, "r²SCAN": 0.62}, "absorbed_light_that_frees_the_carrier_eV": {"HSE06": 7.35, "DD-r²SCAN": 9.48, "HISS": 8.33, "r²SCAN": 6.3}, "doubts_on_the_cross_section": "In HSE06 the capture releases over three times its relaxation energy, where one vibration gives far too little, and other routes usually take over. An attractive centre often captures much faster through its hydrogen-like states.", "direct_multiphonon_cross_section_at_300_K_cm²": {"HSE06": "under 1e-24", "DD-r²SCAN": "under 1e-24", "HISS": "under 1e-24", "r²SCAN": "under 1e-24"}, "in_HSE06": {"coupling_eV_per_u½Å": 0.0057, "coupling_taken_at": "Cu_i(0)", "Sommerfeld_factor_at_300_K": 63.0}}, "agreement_between_methods": {"the_level_lies": {"in the gap's upper half": "HSE06, DD-r²SCAN, HISS and r²SCAN"}, "the_lower_barrier_on_the_curves_is": {"the electron's": "HSE06, DD-r²SCAN, HISS and r²SCAN"}, "the_electron's_capture_is": {"inverted": "HSE06, DD-r²SCAN, HISS and r²SCAN"}, "the_hole's_capture_is": {"inverted": "HSE06, DD-r²SCAN, HISS and r²SCAN"}, "range_of_λ_among_the_hybrids_as_percent_of_its_mean": 9}, "atoms_in_HSE06": {"orbital_that_takes_the_carrier": "By Löwdin's projections at x = 0.5 and one k-point, which can make like atoms differ, it has 39% on Cu1 (mostly s), 23% on Si1 (mostly p), 12% on O4 (mostly p) and 12% on O3 (mostly p), and 1% on the half of the atoms that is furthest from the defect.", "bonds_and_near_distances_that_change_most_Å_from_0_to_-1": ["O1–Cu1 2.157 → 2.393", "Si1–Cu1 2.326 → 2.198", "O4–Si1 1.711 → 1.799", "Si1–O3 1.712 → 1.795", "O2–Cu1 2.158 → 2.077", "O5–Si1 1.640 → 1.691"], "columns": "atom | place at x = 0, in Å from the defect's middle | move to x = 1, in Å | moments at x = 0 and 1, in μB | Bader charges likewise", "nearest_atoms": ["Cu1 | 0.00 0.00 0.00 | -0.17 0.09 -0.15 | 0.30 0.00 | 0.31 -0.02", "O1 | 0.07 -2.05 0.65 | 0.00 -0.10 -0.01 | 0.01 0.00 | -1.66 -1.68", "O2 | -1.81 -0.95 -0.67 | -0.01 -0.08 -0.04 | 0.01 0.00 | -1.66 -1.67", "Si1 | 1.15 2.02 -0.01 | -0.08 -0.12 0.00 | 0.20 0.00 | 3.02 2.65", "O3 | 0.27 2.00 1.46 | 0.06 0.22 0.14 | 0.15 0.00 | -1.65 -1.67", "O4 | 1.58 1.25 -1.47 | 0.19 0.16 -0.12 | 0.15 0.00 | -1.65 -1.67", "O5 | 0.62 3.44 -0.63 | -0.03 -0.03 0.02 | 0.01 0.00 | -1.67 -1.67"]}, "curves_in_HSE06": {"columns": "x | Q in u½Å | the cell's energy in eV above its own minimum, of Cu_i(0) | of Cu_i(-1). Brackets mark a point that the curve leaves out, as one charge's electrons are changing their state there or before it, and a dash one that wasn't obtained.", "points": ["-1.99 | -6.92 | 2.826 | –", "-1.25 | -4.35 | 1.299 | (3.696)", "-0.77 | -2.67 | 0.569 | (2.876)", "-0.35 | -1.23 | 0.130 | 2.009", "0.00 | 0.00 | 0.000 | 1.218", "0.25 | 0.87 | 0.069 | 0.721", "0.50 | 1.74 | 0.282 | 0.332", "0.75 | 2.61 | 0.641 | 0.085", "1.00 | 3.48 | 1.148 | 0.000", "1.32 | 4.60 | 2.009 | 0.145", "1.65 | 5.75 | 3.126 | 0.598", "2.00 | 6.97 | 4.521 | 1.390", "2.39 | 8.30 | 6.240 | 2.581"]}, "host_crystal": {"primitive_cell_Å": ["4.9192 0.0000 0.0000", "-2.4596 4.2602 0.0000", "0.0000 0.0000 5.4160"], "supercell_matrix": [[-2, 1, 0], [-2, -3, 0], [2, 1, 2]], "nearest_image_Å": 13, "means_over_directions_in_r²SCAN": {"optical_permittivity": 2.4, "static_permittivity": 4.5, "mean_longitudinal_optical_phonon_meV": 124}, "masses_of_one_band_and_valley_in_HSE06": {"electron": {"density_of_states": 0.49, "harmonic_mean": 0.49}, "hole": {"density_of_states": 4.2, "harmonic_mean": 3.0}}}, "notes_on_the_results": {"notes_with_values_in_HSE06_unless_they_name_another_method": ["Cu_i(0) is never the lowest charge (a negative U), by at least 0.63 eV: +1 and -1 are equal at 5.87 eV from the valence band's edge.", "This Cu_i(-1) lies 0.56 eV above the lowest that was found at that charge, and so is metastable. The level between the two charges' lowest states is at 5.24 eV from the valence band's edge.", "A level that involves a strongly relaxed state can depend on the cell. "]}, "run_times": ["HSE06 relaxation and search for lower electronic states in our DFT code, 4 runs (145 atoms): 19 to 36 s each on one H100.", "HSE06 in our DFT code: both charges' relaxations, the points of both curves, and the searches for lower electronic states (145 atoms): 117 s on one H100.", "HSE06 relaxation of the perfect supercell, and band edges in the primitive cell, in our DFT code (144 atoms): 15 s on one H200.", "HSE06 electron–phonon couplings with the band edges in our DFT code (145 atoms): 111 s on one H100.", "DD-r²SCAN in our DFT code: both charges' relaxations, the points of both curves, and the searches for lower electronic states (145 atoms): 180 s on one H100.", "DD-r²SCAN relaxation of the perfect supercell, and band edges in the primitive cell, in our DFT code (144 atoms): 14 s on one H200.", "HISS in our DFT code: both charges' relaxations, the points of both curves, and the searches for lower electronic states (145 atoms): 164 s on one H100.", "HISS relaxation of the perfect supercell, and band edges in the primitive cell, in our DFT code (144 atoms): 24 s on one H200.", "r²SCAN in our DFT code: both charges' relaxations, the points of both curves, and the searches for lower electronic states (145 atoms): 516 s on 32 vCPUs (AMD EPYC).", "r²SCAN relaxation of the perfect supercell, and band edges in the primitive cell, in our DFT code (144 atoms): 10 s on 32 vCPUs (AMD EPYC)."]}